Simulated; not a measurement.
{"formula": "MgZrN2", "space_group": "Pnma", "property": "refractive index and optical absorption", "method": {"name": "r²SCAN by independent particles, moved to HSE06's gap, without excitons, local fields, phonons or spin–orbit coupling", "program": "dft", "known_error": "In our tests on 54 crystals with direct gaps over 1.2 eV, it missed the refractive index measured below the gap by 3% on average, while Abbe numbers were about a quarter too high, and absorption near the edge was often only half the measured."}, "notes": ["The onsets share the error of HSE06's gap. In our tests on 150 semiconductors to which it gave 1 to 4 eV, HSE06 missed the measured gap by 0.3 eV on average, and was up to about 1 eV too narrow in ionic ones.", "Coordinates of k are in the reciprocal axes of the conventional cell.", "The remaining notes are on the crystal's structure and ground state.", "The gap in r²SCAN is typically 20 to 30% too narrow, by our tests."], "caution": "The crystal's structure or ground state is in some doubt; see the notes after the results.", "structure": {"cell": {"a": 6.426, "b": 4.468, "c": 7.4}, "sites": [["Mg", "4c", 0.0786, 0.25, 0.119], ["Zr", "4c", 0.0893, 0.25, 0.6308], ["N", "4c", 0.4172, 0.25, 0.6302], ["N", "4c", 0.4194, 0.25, 0.1154]], "relaxed_in": "r²SCAN", "starting_structure": "a calculated one from the Materials Project"}, "values": {"refractive_index_at_long_wavelengths": 2.43, "electronic_permittivity": 5.91, "refractive_index_at_589_nm": 2.56, "refractive_index_at_589_nm_by_polarisation": {"along a": 2.53, "along b": 2.65, "along c": 2.5}, "birefringence_at_long_wavelengths": 0.099, "birefringence_at_589_nm": 0.15, "abbe_number": null, "onset_of_direct_absorption_at_1_per_μm_eV": 2.95, "onset_above_band_gap_eV": 0.53, "onset_of_direct_absorption_at_10_per_μm_eV": 3.54, "direct_absorption_at_589_nm_per_μm": 0, "efficiency_of_an_ideal_solar_cell_0.5_μm_thick_by_direct_absorption_percent": 5.7}, "ground_state": {"method": "r²SCAN", "program": "dft", "energy_above_hull_meV_per_atom": 41, "magnetic_order": "none"}, "notes_on_the_results": {"notes": ["Every transition is moved up by 0.65 eV, which makes the least direct gap 2.49 eV, as in HSE06. The band gap in HSE06 is 2.42 eV, and without phonons nothing is absorbed between the two.", "The transition across r²SCAN's least direct gap, at a point near k = (0, 0, 0.1), is weak: its Kane energy 2|p|²/m is 0.03 eV, as a mean over polarisations (0.00 along a, 0.00 along b and 0.08 along c). The first transition at that point whose mean Kane energy is 1 eV or more lies 0.68 eV higher.", "Direct absorption that is under 1 per μm, but can still matter in a thick piece, begins at the least direct gap of 2.49 eV.", "Some polarisation reaches 1 per μm at 2.76 eV, and at 3.42 eV all of them do, a spread of 0.66 eV. By axis, it is first reached at 3.42 eV along a, 3.09 eV along b and 2.76 eV along c.", "Up to 9 eV, the mean ε₂, smoothed, has a peak of 9.5 at 6.5 eV.", "The mean index rises by 0.1216 from 656 to 486 nm, for an Abbe number of 12.8, which doesn't count, since the crystal absorbs at or near those wavelengths.", "Sunlight (AM1.5G) offers 7.2 mA/cm² above the band gap of 2.42 eV, of which a film 500 nm thick on a mirror, with no reflection at its front, absorbs 2.9 by direct transitions. With only the radiative loss of a perfect absorber with that gap, a film's efficiency would be 5.7%.", "The remaining notes are on the crystal's structure and ground state.", "The crystal lies 41 meV per atom above another structure of this formula, one from the Materials Project in space group I4_1/amd."]}, "run_times": {"this_property": ["HSE06 single point with band energies (16 atoms, 54 k-points, bands at 4 k-points): 22 s on 16 vCPUs (AMD EPYC).", "r²SCAN single point with independent-particle optics, 2 runs (16 atoms, 90 k-points): 14 s (1 k-point for the optics, 43 empty bands) and 5.4 min (67 empty bands) on 4 vCPUs.", "Together these used 29 vCPU-minutes."]}}